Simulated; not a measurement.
{"formula": "Zr", "space_group": "P6_3/mmc", "property": "dilute substitutional solute", "of": {"solute": "Ti"}, "method": {"name": "r²SCAN supercell, relaxed in a fixed cell and corrected for its strain", "program": "dft", "known_error": "In pure non-magnetic metals, plain r²SCAN missed 22 measured heats of solution by 0.13 eV on average and up to 0.5, 32 changes of volume by 0.6 Å³ and up to 3.8, with transition metals' the worst, and 18 bindings with a vacancy by 0.07 eV and up to 0.2, and all three heats at saturation were 0.3 to 0.7 eV too high."}, "notes": ["One atom of Ti took the place of one of Zr in a supercell of 48 atoms that repeats every 10.3 Å, and the atoms were relaxed in the fixed cell.", "No site between the atoms was calculated. Each relaxation kept its starting symmetry, so a lower form with less would have been missed. Zero-point motion and the entropy of vibrations are left out."], "values": {"replaces": "Zr", "heat_of_solution_from_its_element_eV": 0.21, "heat_of_solution_at_saturation_eV": 0.21, "change_of_volume_Å3_per_solute_atom": -6.2, "strongest_binding_with_a_neighbouring_vacancy_eV": -0.03}, "structure": {"cell": {"a": 3.246, "c": 5.153}, "sites": [["Zr", "2c", "1/3", "2/3", 0.25]], "relaxed_in": "r²SCAN", "starting_structure": "a measured one from the Crystallography Open Database"}, "ground_state": {"method": "r²SCAN", "program": "dft", "energy_above_hull_meV_per_atom": 12, "magnetic_order": "none"}, "notes_on_the_results": {"notes": ["Its heat of solution is 0.21 eV, counted from ω-Ti (space group P6/mmm, lower in r²SCAN than its usual form). None of the compounds of Ti that were calculated would form first, so the heat at saturation is the same. The higher that is, the less dissolves.", "Relaxing moves the nearest atoms: 12 Zr by 0.04 Å inwards on average. By the cell's stress and the host's bulk modulus, each atom of Ti would shrink the crystal by 6.2 Å³, or 26% of a mean atom's volume. The Ti has next to no moment.", "Its binding energy with a vacancy of Zr at 3.19 Å is −0.03 eV, so they repel. There the Ti moves 0.06 Å away from the empty site. With other neighbours it is −0.03 eV for Zr at 3.25 Å. Each is counted from the solute and the vacancy in cells of their own, with every cell corrected for its strain.", "The remaining notes are on the crystal's structure and ground state.", "r²SCAN puts another form of this element lower, and its energy above the hull is measured from that."]}, "run_times": {"this_property": ["Choice of a supercell: 3 s on 16 vCPUs (AMD EPYC).", "r²SCAN single point, 3 runs (2 atoms, 3,600 k-points): 5 to 8 s each on 4 vCPUs (AMD EPYC), summing to 20 s.", "r²SCAN single point, 10 runs: from 70 s (48 atoms, 150 k-points) to 5.5 min (47 atoms, 3×3×3 k-mesh, spin-polarised) on 16 vCPUs (AMD EPYC), summing to 31 min.", "r²SCAN relaxation in a fixed cell, 8 runs (3×3×3 k-mesh): from 41 s (48 atoms, 3 steps) to 88 s (47 atoms, 4 steps) on 16 vCPUs (AMD EPYC), summing to 7.7 min.", "Together these used 10 vCPU-hours.", "Its runs, timed or not, include those on the perfect crystal, but not any shared ones behind its elements' energies and its competing phases."]}}